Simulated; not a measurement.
{"formula": "C10H18BF3NO3PS", "space_group": "P-1", "property": "spin–orbit splittings at the band edges", "method": {"name": "r²SCAN with spin–orbit coupling", "program": "dft", "known_error": "In our tests on 11 semiconductors with no atom heavier than tellurium, r²SCAN's split-off energies were typically 5% under the measured ones (in Carrier and Wei, arXiv:cond-mat/0403409), while its gaps are usually too narrow, and its spin splittings have had only one test against measurement (Sakano et al., arXiv:1205.3005)."}, "notes": ["The bands, and so the gap, were made self-consistent with spin–orbit coupling, with no atom moved.", "The crystal has an inversion, which with time reversal keeps every level twofold, so no band's spins are split.", "Coordinates of k are in the reciprocal axes of the conventional cell.", "The remaining notes are on the crystal's structure and ground state.", "In a crystal of molecules, the gap in r²SCAN+rVV10 was typically 35 to 45% narrower than by G₀W₀ in our tests."], "values": {"r²SCAN_gap_without_the_coupling_eV": 3.7, "r²SCAN_gap_with_the_coupling_eV": 3.7, "valence_top_at": "zone-boundary point k = (0.5, 0, −0.5)", "conduction_bottom_at": "zone-boundary point k = (0, 0, 0.5)", "valence_spin_splitting_meV": 0, "valence_spin_splitting_coefficient_α_eV_Å": 0, "conduction_spin_splitting_meV": 0, "conduction_spin_splitting_coefficient_α_eV_Å": 0}, "structure": {"cell": {"a": 8.01, "b": 8.661, "c": 11.388, "alpha": 107.71, "beta": 105.78, "gamma": 90.49}, "sites": [["C", "2i", 0.016, 0.3346, 0.1163], ["C", "2i", 0.1334, 0.8806, 0.3678], ["C", "2i", 0.1384, 0.047, 0.4152], ["C", "2i", 0.2217, 0.7917, 0.4463], ["C", "2i", 0.2155, 0.3096, 0.5756], ["C", "2i", 0.3186, 0.8697, 0.572], ["C", "2i", 0.3098, 0.2399, 0.9047], ["C", "2i", 0.3415, 0.3963, 0.5329], ["C", "2i", 0.4086, 0.6591, 0.1718], ["C", "2i", 0.4235, 0.9781, 0.1384], ["H", "2i", 0.0565, 0.8194, 0.2694], ["H", "2i", 0.0668, 0.1165, 0.3568], ["H", "2i", 0.0827, 0.3307, 0.5323], ["H", "2i", 0.2088, 0.6594, 0.4062], ["H", "2i", 0.2189, 0.141, 0.8971], ["H", "2i", 0.2396, 0.3566, 0.6796], ["H", "2i", 0.2403, 0.3378, 0.8783], ["H", "2i", 0.3113, 0.3542, 0.4281], ["H", "2i", 0.328, 0.5265, 0.5643], ["H", "2i", 0.3182, 0.6914, 0.2294], ["H", "2i", 0.3365, 0.6162, 0.0698], ["H", "2i", 0.3835, 0.7955, 0.6287], ["H", "2i", 0.332, 0.0189, 0.1944], ["H", "2i", 0.3511, 0.9211, 0.0375], ["H", "2i", 0.3954, 0.2886, 1.0031], ["H", "2i", 0.4762, 0.3764, 0.5735], ["H", "2i", 0.4844, 0.5634, 0.1962], ["H", "2i", 0.4903, 0.9177, 0.8519], ["B", "2i", 0.3224, 0.0507, 0.6234], ["P", "2i", 0.4469, 0.1653, 0.8019], ["O", "2i", 0.0445, 0.6132, 0.6641], ["O", "2i", 0.1548, 0.8772, 0.8297], ["O", "2i", 0.2925, 0.6331, 0.8526], ["N", "2i", 0.2273, 0.1324, 0.5383], ["S", "2i", 0.1363, 0.701, 0.7968], ["F", "2i", 0.0427, 0.7481, 0.0099], ["F", "2i", 0.037, 0.4937, 0.1293], ["F", "2i", 0.1735, 0.2888, 0.1622]], "relaxed_in": "r²SCAN+rVV10", "starting_structure": "a measured one from the Crystallography Open Database"}, "ground_state": {"method": "r²SCAN+rVV10", "program": "dft", "energy_above_hull_meV_per_atom": 293, "magnetic_order": "none"}, "notes_on_the_results": {"notes": ["Without the coupling, neither edge is a threefold level that lies clear of the other bands, so no split-off energy is given.", "The remaining notes are on the crystal's structure and ground state.", "Its volume ends 6% smaller than in the measured structure from which it began. The calculation leaves out thermal and zero-point expansion."]}, "run_times": {"this_property": ["r²SCAN single point, 2 runs (76 atoms): 21 s (18 k-points) and 70 s (72 k-points) on 16 vCPUs (Intel Xeon).", "r²SCAN single point with band energies, 2 runs (76 atoms, 18 k-points): 32 s (bands at 45 k-points) and 48 s (bands at 93 k-points) on 16 vCPUs (Intel Xeon).", "r²SCAN+SOC single point with band energies (76 atoms, 18 k-points, with a search for the band edges over many further k-points): 26 s on 16 vCPUs (AMD EPYC).", "Together these used 53 vCPU-minutes."]}}